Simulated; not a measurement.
{"kind": "the pinning of a ferroelectric domain wall by a point defect", "material": "AlN", "phase": "wurtzite (P6₃mc), whose non-polar parent has flat hexagonal layers. That phase is assumed, and needn't be the stable one, nor switch in practice", "condition": "on its own relaxed lattice", "wall": "180° wall on (21-30), an IDB* with a kink every 2½ cells, whose step moves those kinks", "defect": "Sc in place of Al paired with a vacancy of N, with a charge of +1", "site": "at (0.333, 0.667, 0) and (−0.333, 0.333, 0) of the non-polar parent's cell", "method": "Plane-wave PAW DFT at 0 K, with no applied field and no zero-point energy, in our DFT code, whose builds are named with the runs below. The main method is r²SCAN+rVV10, on whose forces the structures were relaxed. The periodic cell has 324 sites and two walls, and is 27 Å long. Its vectors are held at the clean cell's, midway through a step. The defect repeats every 8.2 Å along the wall, one to 123 Å², and every energy is for that area. A uniform background balances its charge, with no correction. Its images make a charged sheet, whose field can attract a wall that is more polarisable than a domain. One wall was put at 8 places, 1.0 Å apart. At each, the defect began on its own site, wherever the switching had carried that, and its diffusion wasn't searched. Deep in a domain the defect lies 8.6 Å or more from either wall. Each time DFT relaxed it, the learned potential PET-MAD then relaxed 11 shaken copies, and DFT tried the lowest other forms that it found, and those from the wall's other places, if any. A wall's stated distance leaves out any slide or lean of under a fifth of a step. At its lowest place, the host's moves and any empty site count from a clean cell whose wall lies only about there, which can shift them by 0.1 Å or more. A climbing elastic band joins each place to the next. It began on the clean wall's path, and on another too where PET-MAD found a lower one from other orders of the moving rows. The values in r²SCAN, PBEsol, LDA and HSE06 are single points on the main method's structures, stretched to each one's own lattice, which tend to agree better than separate relaxations would. Our DFT code's energies are on a shifted 2×2×1 k-mesh, at a cutoff of 540 eV (510 in HSE06). Its search for lower electronic states was on for each of those points. They began as closed shells, and all of the main method's were also tested with spin.", "numerical_checks": "For 55 cases in AlN, GaN and ZnO, a cell of 1.5 or 2 times the area, with longer columns, changed 54 bindings by 0.012 eV on average (7% of their mean size, and 0.15 eV at most, though some under 0.04 eV rose by half or more), and one by 0.22 eV, or 46% (GaN's N vacancy with a charge of +3, which took another form in the wider cell). But the barrier through the defect, less the clean wall's, fell in 46 of the 47 that have one, on average by about 100% of its mean size, and in nine enough to change its sign. For three defects in PbTiO₃, at 2.25 times the area, those two changes were 27% and 87%. For six at HfO₂'s Pbca wall, at twice the area, they were 7% and 104%, and for a charged vacancy the second changed sign. At another of HfO₂'s (010) walls three bindings fell by 8 to 38%, most for a charged vacancy that had held the wall partway through a step. So barriers, and such bindings, hold only for the cell that is named. Other walls of fluorites, and the niobates, hadn't been compared so. In 16 cases VASP's bindings on the same structures differed by 4% on average. Three times as many shaken copies changed none of 15 defects in AlN, HfO₂ and PbTiO₃ by over 1 meV, but shakes can miss a lower form altogether. Only fluorites can have had such starts, and the method says if they did. ", "series": ["The 180° wall on (21-30), an IDB* with a kink every 2½ cells, whose step moves those kinks, in AlN, on its own relaxed lattice, with a defect at (0.333, 0.667, 0) and (−0.333, 0.333, 0) of the non-polar parent's cell, in a supercell of 324 sites, changing the defect", "The 180° wall on (21-30), an IDB* with a kink every 2½ cells, whose step moves those kinks, in AlN, with Sc in place of Al paired with a vacancy of N, with a charge of +1, at (0.333, 0.667, 0) and (−0.333, 0.333, 0) of the non-polar parent's cell, changing the cell's width"], "lab_check": "No measured barrier or binding energy was found, nor any directly measured wall energy, so those are unchecked. The main method met five of six marks on walls' structure and gap, which were set beforehand. At GaN's (10-10) wall one domain's Ga layers lie 7.5 pm along c from the other's N layers, against a measured 8 ± 1 (7% less), and the wall expands by 4.7 pm, against 0 ± 4, which is the miss (1.7% of the planes' spacing; Labat et al., doi:10.1021/acsnano.5b03857). That plane is lower than (11-20), as is seen. The gap there is unchanged within 0.4%, where luminescence suggests a fall of 0.55% (arXiv:1607.04036). That met its mark only barely, so small changes of a gap shouldn't be trusted. In GaN with 31% Sc, the steps between facing columns are 2% larger for the metals, and 15% smaller for N, than those imaged in a film that its authors modelled at that share (arXiv:2312.08645).", "frame": "The wall lies in the xy plane, with the domain A above it and B below, and a step moves it upwards, so that B grows. From the non-polar parent, A's cations are shifted against its anions towards +x, and B's towards −x, and at a 90° wall both towards +z as well. A row is a line of atoms along x.", "meanings": "The binding energy is how far the lowest of the wall's places lies below the defect deep in the domain that it prefers. It's about zero or negative for a defect that repels the wall. The highest climb is the largest rise from any place to a later one as the wall passes, where steps beyond those calculated are taken to have the clean barrier.", "binding_energy_eV": {"r²SCAN+rVV10": 0.36, "r²SCAN": 0.345, "PBEsol": 0.351, "LDA": 0.365, "HSE06": 0.375}, "energy_deep_in_B_less_that_deep_in_A_eV": {"r²SCAN+rVV10": 0.0, "r²SCAN": 0.0, "PBEsol": -0.001, "LDA": -0.001, "HSE06": 0.0}, "clean_wall's_barrier_eV": {"r²SCAN+rVV10": 1.518, "r²SCAN": 1.519, "PBEsol": 1.397, "LDA": 1.448, "HSE06": 1.497}, "highest_climb_to_pass_the_defect_upwards_and_downwards_eV": {"r²SCAN+rVV10": [1.935, 1.878], "r²SCAN": [1.921, 1.864], "PBEsol": [1.786, 1.748], "LDA": [1.852, 1.814], "HSE06": [1.922, 1.872]}, "agreement": "The methods agree on the sign of the defect's binding energy to the wall, and span 8% of the largest value. The methods agree on the sign of the highest climb to pass the defect, in the harder direction, less the clean wall's barrier, and span 8% of the largest value.", "as_the_wall_passes": {"states": ["defect deep in A", "wall 3.6 Å below the pair's middle", "top of band 1", "wall 2.5 Å below the pair's middle", "top of band 2", "wall 1.5 Å below the pair's middle", "top of band 3", "wall 0.5 Å below the pair's middle", "top of band 4", "wall 0.5 Å above the pair's middle", "top of band 5", "wall 1.5 Å above the pair's middle", "top of band 6", "wall 2.5 Å above the pair's middle", "top of band 7", "wall 3.6 Å above the pair's middle", "defect deep in B"], "energies_eV": {"r²SCAN+rVV10": [0.0, 0.022, 1.504, 0.002, 1.181, -0.246, 0.581, -0.36, 1.115, -0.357, 0.884, -0.142, 1.372, 0.052, 1.575, 0.039, 0.0], "r²SCAN": [0.0, 0.025, 1.509, 0.008, 1.195, -0.236, 0.6, -0.345, 1.126, -0.343, 0.901, -0.131, 1.382, 0.052, 1.576, 0.038, 0.0], "PBEsol": [0.0, 0.016, 1.375, -0.005, 1.082, -0.23, 0.522, -0.351, 1.024, -0.338, 0.786, -0.157, 1.233, 0.032, 1.435, 0.027, -0.001], "LDA": [0.0, 0.015, 1.421, -0.008, 1.111, -0.239, 0.533, -0.366, 1.054, -0.356, 0.811, -0.166, 1.27, 0.036, 1.487, 0.029, -0.001], "HSE06": [0.0, 0.028, 1.493, 0.015, 1.155, -0.233, 0.559, -0.356, 1.075, -0.376, 0.868, -0.142, 1.353, 0.042, 1.546, 0.033, 0.0]}}, "in_r²SCAN+rVV10": {"clean_wall_energy_mJ_per_m2": 292, "single_domain": {"lattice_Å": {"a": 3.104, "c": 4.973}, "change_of_polarisation_as_the_wall_passes_by_Berry_phases_µC_per_cm2": 269.7}, "deep_in_A": {"Sc in place of Al": {"distances_to_the_nearest_counter_ions_Å": [2.01, 2.02, 2.06, 2.86, 3.53], "Bader_charge": 1.8}, "a vacancy of N": {"distances_of_the_nearest_counter_ions_from_the_empty_site_Å": [1.79, 1.92, 1.95, 2.0, 3.11]}, "from_the_first_part_to_the_second_Å": [-0.48, -0.57, -1.63], "furthest_move_of_a_host_atom": "N, by 0.14 Å"}, "deep_in_B": {"Sc in place of Al": {"distances_to_the_nearest_counter_ions_Å": [2.01, 2.02, 2.06, 2.86, 3.53], "Bader_charge": 1.79}, "a vacancy of N": {"distances_of_the_nearest_counter_ions_from_the_empty_site_Å": [1.79, 1.92, 1.95, 2.0, 3.11]}, "from_the_first_part_to_the_second_Å": [0.48, -0.57, -1.63], "furthest_move_of_a_host_atom": "N, by 0.14 Å"}, "at_the_lowest_of_the_wall's_places": {"Sc in place of Al": {"distances_to_the_nearest_counter_ions_Å": [2.01, 2.02, 2.12, 2.67, 3.5], "Bader_charge": 1.81}, "a vacancy of N": {"distances_of_the_nearest_counter_ions_from_the_empty_site_Å": [1.78, 1.84, 1.91, 2.11, 3.06]}, "from_the_first_part_to_the_second_Å": [0.16, -0.57, -1.68], "furthest_move_of_a_host_atom": "Al, by 0.20 Å"}}, "from_the_last_filled_level_to_the_first_empty_one_on_the_k-mesh_deep_in_A_deep_in_B_and_at_the_lowest_place_eV": {"about": "The charged sheet bends the bands across this cell, which can narrow these by 1 eV or more, and in a squat cell its images can widen them. So they're neither the crystal's gap nor a lone defect's level.", "r²SCAN+rVV10": [3.18, 3.19, 3.13], "HSE06": [3.83, 3.83, 3.82], "with_the_walls_and_no_defect": {"r²SCAN+rVV10": 5.4, "HSE06": 6.16}}, "structure_in_r²SCAN+rVV10": {"about": "The atoms within 3.9 Å of the first-named part of the defect at the lowest of the wall's places, in Å from it.", "atoms": ["Sc 0.000 0.000 0.000", "N -0.371 -1.228 1.542", "N -0.370 1.933 0.436", "N 2.121 0.009 0.035", "N -2.673 0.033 0.078", "Al 2.269 -0.586 -1.697", "Al -2.247 1.852 0.426", "Al -2.251 -1.179 1.488", "Al -0.383 -2.275 -2.082", "Al 0.271 -2.932 1.129", "Al -0.417 0.598 -3.075", "Al 0.265 3.026 -0.924", "Al 0.265 2.387 2.144", "Al 0.261 -0.570 3.176", "Al 2.730 1.772 0.399", "Al 2.725 -1.155 1.421", "Al -2.899 -0.575 -1.709", "N -0.291 -3.434 -0.600", "N 0.159 2.331 -2.684", "N -0.334 1.193 3.467", "N 2.168 2.961 -0.933", "N 2.156 -2.917 1.092", "N 2.158 2.361 2.098", "N -2.296 -2.288 -2.040", "N 2.155 -0.566 3.116", "N -2.294 0.609 -3.021"]}, "run_times": ["r²SCAN+rVV10 relaxation of the unit cell in our DFT code, with starts or steps proposed by the learned potential PET-MAD, and its Berry phases (4 atoms): 26 s on 8 vCPUs (AMD EPYC).", "r²SCAN+rVV10 relaxations and elastic bands of a clean wall in our DFT code, with starts or steps proposed by the learned potential PET-MAD (108 atoms): 710 s on 8 vCPUs (AMD EPYC).", "r²SCAN+rVV10 single points in our DFT code, with a search for lower electronic states (108 atoms): 142 s on 8 vCPUs (AMD EPYC).", "r²SCAN+rVV10 relaxations and elastic bands of the clean wall in the defect's cell, in our DFT code, with starts or steps proposed by the learned potential PET-MAD (324 atoms): 7,435 s on 16 vCPUs (AMD EPYC).", "r²SCAN+rVV10 relaxations of the defect with the wall at one place, in our DFT code, with starts or steps proposed by the learned potential PET-MAD, 10 runs (323 atoms): 210 to 634 s each on 16 vCPUs (AMD EPYC, AMD EPYC 9755, Intel Xeon, Intel Xeon 6975P-C).", "r²SCAN+rVV10 relaxations in our DFT code, where the defect's forms at the wall's places differed, from each other's (323 atoms): 1,051 s on 16 vCPUs (AMD EPYC).", "r²SCAN+rVV10 elastic bands of one step of the wall, in our DFT code, with starts or steps proposed by the learned potential PET-MAD, 7 runs (323 atoms): 1,141 to 4,508 s each on 16 vCPUs (AMD EPYC, Intel Xeon).", "r²SCAN+rVV10 single points in our DFT code, with a search for lower electronic states, 2 runs (323 to 324 atoms): 766 to 9,022 s each on 16 vCPUs (AMD EPYC, Intel Xeon).", "r²SCAN relaxation of the unit cell in our DFT code, with starts or steps proposed by the learned potential PET-MAD, and its Berry phases (4 atoms): 22 s on 8 vCPUs (AMD EPYC).", "r²SCAN single points in our DFT code, with a search for lower electronic states, 2 runs (323 to 324 atoms): 575 to 2,065 s each on 16 vCPUs (AMD EPYC).", "PBEsol relaxation of the unit cell in our DFT code, with starts or steps proposed by the learned potential PET-MAD, and its Berry phases (4 atoms): 20 s on 8 vCPUs (AMD EPYC).", "PBEsol single points in our DFT code, with a search for lower electronic states, 2 runs (323 to 324 atoms): 520 to 2,119 s each on 16 vCPUs (AMD EPYC, Intel Xeon).", "LDA relaxation of the unit cell in our DFT code, with starts or steps proposed by the learned potential PET-MAD, and its Berry phases (4 atoms): 17 s on 8 vCPUs (AMD EPYC).", "LDA single points in our DFT code, with a search for lower electronic states, 2 runs (323 to 324 atoms): 422 to 879 s each on 16 vCPUs (AMD EPYC, Intel Xeon).", "HSE06 relaxation of the unit cell in our DFT code, with starts or steps proposed by the learned potential PET-MAD (4 atoms): 19 s on 8 vCPUs (AMD EPYC).", "HSE06 single points in our DFT code, with a search for lower electronic states (324 atoms): 206 s on one H200.", "HSE06 single points in our DFT code, with a search for lower electronic states (323 atoms): 393 s on one H100."]}